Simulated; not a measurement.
{"series": "Ions by the loss of NH2 from Mo(NH2)ₙ, in the gas", "what_changes": "the number of NH2 ligands, n", "about": "These values are gathered from the members' own records, and the series may have further members that aren't given here. A pair of members is compared in the methods that have both. The methods disagree on it if two put it in opposite orders, each by more than any stated margin, and it's otherwise too close to tell if one is within that margin. Signs are counted likewise. A percentage is null where the mean size is within the margin. Agreement between methods doesn't show that they're right.", "quantities": [{"quantity": "the threshold at 0 K of dissociative attachment, with the electron on what is lost, in eV", "methods_and_checks": ["A threshold is the least energy that an electron has to bring for the parts at rest, with no barrier or resonance calculated, and a negative one means that the step gives out energy. Single points in PySCF, in a triple-zeta basis with diffuse functions (quadruple zeta for CCSD(T)), on ωB97X-D3(BJ) structures, with a shared spin–orbit shift and, unless the value is vertical, zero-point energy. A member may never have been made. Each ion has the lowest form that any start reached. Other isomers weren't searched for, and may lie lower. Thresholds of attachment aren't checked against measurements."], "members": [{"member": "e⁻ + Mo(NH2) → Mo + NH2⁻", "note": "Mo(NH2) keeps 1 imaginary mode, of up to 197i cm⁻¹, which pushing the atoms that way didn't remove.", "ωB97M-V": 2.09, "PBE0-D3(BJ)": 2.1, "r²SCAN-D4": 2.06, "B2GP-PLYP-D3(BJ)": 2.12, "CCSD(T)": 1.97}, {"member": "e⁻ + Mo(NH2)2 → Mo(NH2) + NH2⁻", "note": "Mo(NH2) keeps 1 imaginary mode, of up to 197i cm⁻¹, which pushing the atoms that way didn't remove.", "ωB97M-V": 2.93, "PBE0-D3(BJ)": 2.99, "r²SCAN-D4": 2.95, "B2GP-PLYP-D3(BJ)": 3.02, "CCSD(T)": 2.97}, {"member": "e⁻ + Mo(NH2)3 → Mo(NH2)2 + NH2⁻", "ωB97M-V": 2.93, "PBE0-D3(BJ)": 2.98, "r²SCAN-D4": 2.92, "B2GP-PLYP-D3(BJ)": 2.97, "CCSD(T)": 2.86}, {"member": "e⁻ + Mo(NH2)4 → Mo(NH2)3 + NH2⁻", "ωB97M-V": 2.34, "PBE0-D3(BJ)": 2.3, "r²SCAN-D4": 2.28, "B2GP-PLYP-D3(BJ)": 2.4, "CCSD(T)": 2.28}], "agreement": {"margin": 0.05, "all methods": {"on_each_member's_sign": {"agree": 4, "disagree": 0}, "on_each_pair's_order": {"agree": 5, "disagree": 0, "too_close_to_tell": 1}}, "PBE0-D3(BJ) against ωB97M-V": {"on_each_member's_sign": {"agree": 4, "disagree": 0}, "on_each_pair's_order": {"agree": 5, "disagree": 0, "too_close_to_tell": 1}, "mean_difference": 0.02, "mean_absolute_difference_as_percent_of_the_mean_size": 1.6, "mean_absolute_difference_in_changes_between_members_as_percent_of_their_mean_size": 10.9}, "r²SCAN-D4 against ωB97M-V": {"on_each_member's_sign": {"agree": 4, "disagree": 0}, "on_each_pair's_order": {"agree": 5, "disagree": 0, "too_close_to_tell": 1}, "mean_difference": -0.02, "mean_absolute_difference_as_percent_of_the_mean_size": 1.2, "mean_absolute_difference_in_changes_between_members_as_percent_of_their_mean_size": 8.4}, "B2GP-PLYP-D3(BJ) against ωB97M-V": {"on_each_member's_sign": {"agree": 4, "disagree": 0}, "on_each_pair's_order": {"agree": 5, "disagree": 0, "too_close_to_tell": 1}, "mean_difference": 0.055, "mean_absolute_difference_as_percent_of_the_mean_size": 2.1, "mean_absolute_difference_in_changes_between_members_as_percent_of_their_mean_size": 6.4}, "CCSD(T) against ωB97M-V": {"on_each_member's_sign": {"agree": 4, "disagree": 0}, "on_each_pair's_order": {"agree": 5, "disagree": 0, "too_close_to_tell": 1}, "mean_difference": -0.0525, "mean_absolute_difference_as_percent_of_the_mean_size": 2.8, "mean_absolute_difference_in_changes_between_members_as_percent_of_their_mean_size": 15.8}}}, {"quantity": "the threshold at 0 K of dissociative ionisation, in eV", "methods_and_checks": ["A threshold is the least energy that an electron has to bring for the parts at rest, with no barrier or resonance calculated, and a negative one means that the step gives out energy. Single points in PySCF, in a triple-zeta basis with diffuse functions (quadruple zeta for CCSD(T)), on ωB97X-D3(BJ) structures, with a shared spin–orbit shift and, unless the value is vertical, zero-point energy. A member may never have been made. Each ion has the lowest form that any start reached. Other isomers weren't searched for, and may lie lower. The check that follows covers only the members that are marked as within it. On 16 measured thresholds of dissociative ionisation (of halomethanes, three hydrides and three carbonyls), ωB97M-V is off by a mean of 0.25 eV (2.1%), which passes the limit of 3% that was set beforehand, as do its trends."], "members": [{"member": "e⁻ + Mo(NH2) → Mo⁺ + NH2 + 2 e⁻", "note": "Mo(NH2) keeps 1 imaginary mode, of up to 197i cm⁻¹, which pushing the atoms that way didn't remove.", "ωB97M-V": 9.67, "PBE0-D3(BJ)": 9.83, "r²SCAN-D4": 10.07, "B2GP-PLYP-D3(BJ)": 9.74, "CCSD(T)": 9.78}, {"member": "e⁻ + Mo(NH2)2 → Mo(NH2)⁺ + NH2 + 2 e⁻", "ωB97M-V": 10.34, "PBE0-D3(BJ)": 10.3, "r²SCAN-D4": 10.26, "B2GP-PLYP-D3(BJ)": 10.39, "CCSD(T)": 10.4}, {"member": "e⁻ + Mo(NH2)3 → Mo(NH2)2⁺ + NH2 + 2 e⁻", "ωB97M-V": 10.44, "PBE0-D3(BJ)": 10.34, "r²SCAN-D4": 10.24, "B2GP-PLYP-D3(BJ)": 10.41, "CCSD(T)": 10.48}, {"member": "e⁻ + Mo(NH2)4 → Mo(NH2)3⁺ + NH2 + 2 e⁻", "ωB97M-V": 9.75, "PBE0-D3(BJ)": 9.51, "r²SCAN-D4": 9.31, "B2GP-PLYP-D3(BJ)": 9.66, "CCSD(T)": 9.73}], "agreement": {"margin": 0.05, "all methods": {"on_each_member's_sign": {"agree": 4, "disagree": 0}, "on_each_pair's_order": {"agree": 4, "disagree": 1, "too_close_to_tell": 1}}, "PBE0-D3(BJ) against ωB97M-V": {"on_each_member's_sign": {"agree": 4, "disagree": 0}, "on_each_pair's_order": {"agree": 4, "disagree": 1, "too_close_to_tell": 1}, "mean_difference": -0.055, "mean_absolute_difference_as_percent_of_the_mean_size": 1.3, "mean_absolute_difference_in_changes_between_members_as_percent_of_their_mean_size": 43.4}, "r²SCAN-D4 against ωB97M-V": {"on_each_member's_sign": {"agree": 4, "disagree": 0}, "on_each_pair's_order": {"agree": 4, "disagree": 1, "too_close_to_tell": 1}, "mean_difference": -0.08, "mean_absolute_difference_as_percent_of_the_mean_size": 2.8, "mean_absolute_difference_in_changes_between_members_as_percent_of_their_mean_size": 91.0}, "B2GP-PLYP-D3(BJ) against ωB97M-V": {"on_each_member's_sign": {"agree": 4, "disagree": 0}, "on_each_pair's_order": {"agree": 4, "disagree": 1, "too_close_to_tell": 1}, "mean_difference": 0.0, "mean_absolute_difference_as_percent_of_the_mean_size": 0.6, "mean_absolute_difference_in_changes_between_members_as_percent_of_their_mean_size": 19.3}, "CCSD(T) against ωB97M-V": {"on_each_member's_sign": {"agree": 4, "disagree": 0}, "on_each_pair's_order": {"agree": 5, "disagree": 0, "too_close_to_tell": 1}, "mean_difference": 0.0475, "mean_absolute_difference_as_percent_of_the_mean_size": 0.6, "mean_absolute_difference_in_changes_between_members_as_percent_of_their_mean_size": 14.1}}}, {"quantity": "the threshold at 0 K of dissociative attachment, with the electron on what remains, in eV", "methods_and_checks": ["A threshold is the least energy that an electron has to bring for the parts at rest, with no barrier or resonance calculated, and a negative one means that the step gives out energy. Single points in PySCF, in a triple-zeta basis with diffuse functions (quadruple zeta for CCSD(T)), on ωB97X-D3(BJ) structures, with a shared spin–orbit shift and, unless the value is vertical, zero-point energy. A member may never have been made. Each ion has the lowest form that any start reached. Other isomers weren't searched for, and may lie lower. Thresholds of attachment aren't checked against measurements."], "members": [{"member": "e⁻ + Mo(NH2) → Mo⁻ + NH2", "note": "Mo(NH2) keeps 1 imaginary mode, of up to 197i cm⁻¹, which pushing the atoms that way didn't remove.", "ωB97M-V": 2.14, "PBE0-D3(BJ)": 2.29, "r²SCAN-D4": 2.27, "B2GP-PLYP-D3(BJ)": 2.2, "CCSD(T)": 1.99}, {"member": "e⁻ + Mo(NH2)2 → Mo(NH2)⁻ + NH2", "ωB97M-V": 2.99, "PBE0-D3(BJ)": 3.13, "r²SCAN-D4": 3.08, "B2GP-PLYP-D3(BJ)": 3.15, "CCSD(T)": 3.0}, {"member": "e⁻ + Mo(NH2)3 → Mo(NH2)2⁻ + NH2", "note": "In the reference determinant of B2GP-PLYP-D3(BJ), Mo(NH2)2⁻ is a mixture of spins (⟨S²⟩ is 4.19, against 3.75 for a pure quartet), which makes B2GP-PLYP-D3(BJ) less sure.", "ωB97M-V": 3.06, "PBE0-D3(BJ)": 3.23, "r²SCAN-D4": 3.2, "B2GP-PLYP-D3(BJ)": 3.2, "CCSD(T)": 3.0}, {"member": "e⁻ + Mo(NH2)4 → Mo(NH2)3⁻ + NH2", "note": "In the reference determinant of CCSD(T), Mo(NH2)3⁻ is a mixture of spins (⟨S²⟩ is 2.49, against 2.00 for a pure triplet), which makes CCSD(T) and B2GP-PLYP-D3(BJ) less sure.", "ωB97M-V": 2.73, "PBE0-D3(BJ)": 2.66, "r²SCAN-D4": 2.56, "B2GP-PLYP-D3(BJ)": 2.89, "CCSD(T)": 2.62}], "agreement": {"margin": 0.05, "all methods": {"on_each_member's_sign": {"agree": 4, "disagree": 0}, "on_each_pair's_order": {"agree": 5, "disagree": 0, "too_close_to_tell": 1}}, "PBE0-D3(BJ) against ωB97M-V": {"on_each_member's_sign": {"agree": 4, "disagree": 0}, "on_each_pair's_order": {"agree": 6, "disagree": 0}, "mean_difference": 0.0975, "mean_absolute_difference_as_percent_of_the_mean_size": 4.9, "mean_absolute_difference_in_changes_between_members_as_percent_of_their_mean_size": 24.2}, "r²SCAN-D4 against ωB97M-V": {"on_each_member's_sign": {"agree": 4, "disagree": 0}, "on_each_pair's_order": {"agree": 6, "disagree": 0}, "mean_difference": 0.0475, "mean_absolute_difference_as_percent_of_the_mean_size": 4.9, "mean_absolute_difference_in_changes_between_members_as_percent_of_their_mean_size": 32.1}, "B2GP-PLYP-D3(BJ) against ωB97M-V": {"on_each_member's_sign": {"agree": 4, "disagree": 0}, "on_each_pair's_order": {"agree": 5, "disagree": 0, "too_close_to_tell": 1}, "mean_difference": 0.13, "mean_absolute_difference_as_percent_of_the_mean_size": 4.8, "mean_absolute_difference_in_changes_between_members_as_percent_of_their_mean_size": 10.6}, "CCSD(T) against ωB97M-V": {"on_each_member's_sign": {"agree": 4, "disagree": 0}, "on_each_pair's_order": {"agree": 5, "disagree": 0, "too_close_to_tell": 1}, "mean_difference": -0.0775, "mean_absolute_difference_as_percent_of_the_mean_size": 3.0, "mean_absolute_difference_in_changes_between_members_as_percent_of_their_mean_size": 17.5}}}]}